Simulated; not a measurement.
{"formula": "TlMg2In2Cl7", "space_group": "C2/m", "property": "effective masses", "method": {"name": "r²SCAN+rVV10 without spin–orbit coupling or phonons, as the bare bands' conductivity masses, averaged over each edge's carriers at 300 K", "program": "The DFT code and BoltzTraP2 26.3.1", "known_error": "In our tests against HSE06 with spin–orbit coupling, r²SCAN's mean masses were 8% off for the electrons of 12 semiconductors and 13% off for the holes of nine, which were mostly too light."}, "notes": ["A carrier's mass is the harmonic mean over directions.", "The distance to the next band is the least at one k-point, among the states within 0.1 eV of the edge.", "Spin–orbit coupling on its heavy atoms can change the masses markedly.", "Values are capped at 50 mₑ. A heavier mass is only rough, and the interpolation's noise can make it far too light.", "Coordinates of k are in the reciprocal axes of the conventional cell.", "The remaining notes are on the crystal's structure and ground state.", "Without spin–orbit coupling, the gap in r²SCAN+rVV10 of a halide of Tl or Pb is typically about 10% too narrow.", "With spin–orbit coupling a gap in r²SCAN+rVV10 is usually too narrow, so it needn't be nearer the real one than the gap without."], "structure": {"cell": {"a": 6.991, "b": 6.967, "c": 12.993, "beta": 100.86}, "sites": [["Tl", "2a", 0, 0, 0], ["Mg", "4i", 0.4289, 0, 0.8037], ["In", "4i", 0.182, 0, 0.3716], ["Cl", "2b", 0, 0.5, 0], ["Cl", "4i", 0.3783, 0, 0.6118], ["Cl", "8j", 0.1855, 0.2519, 0.809]], "relaxed_in": "r²SCAN+rVV10", "starting_structure": "a calculated one from the Alexandria database"}, "values": {"electron_mass_mₑ": 0.58, "electron_masses_by_direction_mₑ": {"at 8° from a": 0.36, "along b": 0.53, "at 8° from the normal to the ab plane": 1.9}, "electron_density_of_states_mass_mₑ": 1.1, "effective_density_of_conduction_states_at_300_K_per_cm3": 2.8e+19, "conduction_bottom_at": "zone-boundary point k = (0.5, 0.5, −0.5)", "distance_to_the_next_conduction_band_eV": 0.13, "hole_mass_mₑ": 1.6, "hole_masses_by_direction_mₑ": {"along b": 0.96, "along a": 1.2, "normal to the ab plane": "over 50"}, "hole_density_of_states_mass_mₑ": 3.3, "effective_density_of_valence_states_at_300_K_per_cm3": 1.5e+20, "valence_top_at": "zone-boundary point k = (0.5, 0.5, 0)", "distance_to_the_next_valence_band_eV": 0.11}, "ground_state": {"method": "r²SCAN+rVV10", "program": "dft", "energy_above_hull_meV_per_atom": 29, "magnetic_order": "none"}, "notes_on_the_results": {"notes": ["Holes, whose edge lies at the zone-boundary point k = (0.5, 0.5, 0): 0.96 mₑ along b, 1.25 along a and 66 normal to the ab plane, with a harmonic mean of 1.61. Their density-of-states mass, with all bands and valleys, is 3.27 mₑ. At the edge's own wavevector, the next band lies 0.15 eV lower. Among the states within 0.1 eV of the edge, that vertical distance falls to about 0.11 eV."]}, "run_times": {"this_property": ["r²SCAN+rVV10 single point with band energies, 6 runs (12 atoms, 32 k-points): from 6 s (bands at 67 k-points) to 20 s (bands at 320 k-points) on 16 vCPUs, summing to 70 s.", "BoltzTraP2, band interpolation and Boltzmann transport (12 atoms, 4 bands, 638 irreducible k-points): 27 s on 4 vCPUs (AMD EPYC).", "Together these used 20 vCPU-minutes."]}}